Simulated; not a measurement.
{"formula": "Ga2GeS4", "space_group": "Cccm", "property": "relaxed structure and formation energy", "method": {"name": "r²SCAN", "program": "dft", "known_error": "On compounds other than oxides and halides in our tests, it missed measured formation enthalpies by 0.06 eV per atom and volumes by 1.6% on average. Its competing phases and elements may have used any of our builds. Put on one zero, their energies agreed within 0.13 meV per atom in nine of ten, but about one magnetic run in fifty ended in another state."}, "notes": ["The hull is built from a list of measured and predicted phases of these elements, in the same method. Most of those were relaxed by a learned potential and then loosely by DFT, which in a few left the potential's cell as it was.", "A label such as S1 counts that element's sites, in the structure's order.", "Our list of phases has no other structure of this formula, so none was compared.", "The gap in r²SCAN is typically 20 to 30% too narrow, by our tests."], "caution": "Some of these results are doubtful; see the notes after them.", "structure": {"cell": {"a": 6.009, "b": 9.912, "c": 9.918}, "sites": [["Ge", "4a", 0, 0, 0.25], ["Ga", "8l", 0.002, 0.2682, 0], ["S", "8k", 0.25, 0.25, 0.1741], ["S", "8l", 0.2237, 0.9224, 0]], "relaxed_in": "r²SCAN", "before_relaxation": {"source": "a guess, made by putting other elements into a known structure and scaling its cell", "space_group": "Cccm", "cell": {"a": 5.302, "b": 10.564, "c": 10.574}, "sites": [["Ge", "4a", 0, 0, 0.25], ["Ga", "8l", 0.0004, 0.2539, 0], ["S", "8k", 0.25, 0.25, 0.1391], ["S", "8l", 0.2438, 0.8888, 0]]}}, "values": {"formation_energy_eV_per_atom": -0.532, "energy_above_hull_meV_per_atom": 135, "cohesive_energy_eV_per_atom": 3.59, "band_gap_eV": 2.29, "gap_is_direct": false, "least_direct_gap_eV": 2.37, "density_g_per_cm3": 3.83, "volume_Å3_per_atom": 21.1, "magnetic_order": "none", "dimensions_of_bonding": 3, "is_polar": false, "nearest_neighbours_Å": {"Ga–S": 2.27, "Ge–S": 2.92}, "neighbours": {"Ge": "8 S (4 at 2.92 and 4 at 2.99 Å)", "Ga": "4 S (1 at 2.27, 2 at 2.29 and 1 at 2.33 Å) [GaS₄ tetrahedron, angles 97 to 122°]", "S1": "2 Ga at 2.29 Å (82° apart) and 2 Ge at 2.99 Å", "S2": "2 Ga at 2.27 and 2.33 Å (83° apart) and 2 Ge at 2.92 Å"}, "shortest_distances_of_other_pairs_Å": {"Ga–Ga": 3.0, "Ge–Ga": 3.64}, "lowest_mixture_of_other_formulas": [{"formula": "Ga2S3", "space_group": "Cc", "share_of_atoms": 0.714, "formation_energy_eV_per_atom": -0.813, "structure_is_from": "the Materials Project"}, {"formula": "GeS2", "space_group": "P2_1/c", "share_of_atoms": 0.214, "formation_energy_eV_per_atom": -0.402, "structure_is_from": "the Materials Project"}, {"formula": "Ge", "share_of_atoms": 0.071}], "energy_above_that_mixture_meV_per_atom": 135}, "notes_on_the_results": {"notes": ["DFT reaches this structure both by itself and after a learned potential has taken the relaxation's first steps. No distortion of lower symmetry was looked for, except any that an order of spins or orbitals brings, so the crystal may be unstable against one.", "The crystal's relaxation moved far from the starting structure.", "Through its 8 S, Ge shares edges with 2 Ge and 4 Ga, and corners with 4 Ge and 8 Ga. Through its 4 S, Ga shares edges with 2 Ge and 2 Ga, and corners with 4 Ge.", "The formation energy is relative to α-Ga, diamond Ge and orthorhombic S₈.", "No moments survive from a start with parallel spins.", "The band gap is indirect, from a point near k = (0.17, 1, 0) to a point near k = (0.17, 0.83, 0.5). The least direct gap lies at a point near k = (0.15, 1, 0). Here k is in the reciprocal axes of the conventional cell."]}, "run_times": {"relaxation_and_ground_state": ["The learned potential PET-MAD, first guess at the structure, which DFT may not use (14 atoms): 12 s on 4 vCPUs (AMD EPYC).", "r²SCAN single point, 2 runs (14 atoms, spin-polarised): 18 s (32 k-points) and 19 s (48 k-points) on 4 vCPUs (AMD EPYC).", "r²SCAN relaxation, 3 runs (14 atoms): from 13 s (24 k-points, 3 steps) to 23 s (32 k-points, 6 steps) on 4 vCPUs (AMD EPYC), summing to 57 s.", "r²SCAN relaxation (14 atoms, 144 k-points, 4 steps): 13 s on 16 vCPUs (AMD EPYC).", "r²SCAN single point with band energies (14 atoms, 32 k-points, bands at 58 k-points): 17 s on 16 vCPUs (AMD EPYC).", "r²SCAN single point with band energies, 2 runs (14 atoms, 32 k-points): 20 s (bands at 33 k-points) and 25 s (bands at 27 k-points) on 4 vCPUs (AMD EPYC).", "Together these used 18 vCPU-minutes."]}}